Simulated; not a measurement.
{"formula": "Ag2HgSnSeS3", "space_group": "Cm", "property": "Seebeck coefficient against doping and temperature", "of": {"carriers": "holes"}, "method": {"name": "Boltzmann equation at a constant relaxation time, on HSE06's bands with spin–orbit coupling, as our own script fitted them to its levels and r²SCAN's", "program": "The DFT code and BoltzTraP2 26.3.1", "known_error": "In our tests on 16 doped crystals with gaps under 1 eV in r²SCAN, it missed 66 measured coefficients by 20 μV/K in the median, and nine in ten by under 70."}, "notes": ["BoltzTraP2 interpolated the bands from 381 k-points that symmetry leaves distinct, and misses further points near the edges by about 1 meV.", "Each mass is that of one parabolic band with as many holes and the same conductivity or Seebeck coefficient. Those are of the holes alone, and count the undoped crystal's own among them.", "The values without an axis are for grains of all orientations side by side. In so low a symmetry the axes are the conductivity's principal ones, which are found anew at each doping and temperature.", "While one sign of carrier conducts, the coefficient depends on how the relaxation time changes with energy, and not on its length. The second set of values has scattering in proportion to the density of states, which in doped crystals missed measurements by more, nearly always falling short, and sometimes had the wrong sign.", "Doping only moves the Fermi level in the static crystal's bands, which is crude at 10²¹ per cm³. Phonon drag and polarons are left out, and whether the crystal can be so doped or so heated isn't calculated.", "The remaining notes are on the crystal's structure and ground state.", "r²SCAN+rVV10 puts Cu's and Ag's filled d levels too high, so such a compound's gap is typically 0.6 to 1.1 eV too narrow, and can close."], "caution": "Some of these results are doubtful; see the notes after them.", "structure": {"cell": {"a": 8.248, "b": 8.095, "c": 7.247, "beta": 124.25}, "sites": [["Ag", "4b", 0, 0.2255, 0], ["Hg", "2a", 0.467, 0, 0.4842], ["Sn", "2a", 0.9743, 0, 0.4834], ["Se", "2a", 0.3469, 0, 0.7519], ["S", "2a", 0.8492, 0, 0.7147], ["S", "4b", 0.3644, 0.2616, 0.2384]], "relaxed_in": "r²SCAN+rVV10", "starting_structure": "a calculated one from the Open Quantum Materials Database"}, "values": {"net_doping_per_cm3": [1e+18, 1e+19, 1e+20, 1e+21], "seebeck_coefficient_microvolt_per_K": {"300 K": [489, 295, 137, 75], "600 K": [634, 438, 257, 128], "900 K": [455, 518, 330, 163]}, "seebeck_coefficient_with_scattering_by_density_of_states_microvolt_per_K": {"300 K": [416, 222, 58, 24], "600 K": [514, 328, 145, 51], "900 K": [-463, 302, 215, 82]}, "seebeck_coefficient_by_axis_microvolt_per_K": {"best conducting": {"300 K": [479, 285, 124, 72], "600 K": [618, 422, 242, 120], "900 K": [543, 503, 314, 151]}, "second": {"300 K": [505, 311, 148, 74], "600 K": [646, 450, 265, 126], "900 K": [412, 522, 333, 162]}, "third": {"300 K": [547, 354, 201, 87], "600 K": [707, 511, 321, 156], "900 K": [258, 573, 386, 202]}}, "conductivity_over_relaxation_time_1e18_per_ohm_m_s": {"300 K": [0.047, 0.46, 3.8, 27], "600 K": [0.034, 0.34, 3.2, 26], "900 K": [0.037, 0.28, 2.8, 24]}, "conductivity_over_relaxation_time_by_axis_1e18_per_ohm_m_s": {"best conducting": {"300 K": [0.1, 0.98, 7.6, 45], "600 K": [0.066, 0.65, 5.9, 44], "900 K": [0.06, 0.51, 4.9, 40]}, "second": {"300 K": [0.032, 0.31, 2.8, 22], "600 K": [0.026, 0.26, 2.5, 21], "900 K": [0.03, 0.23, 2.2, 20]}, "third": {"300 K": [0.0083, 0.083, 0.91, 13], "600 K": [0.011, 0.11, 1.1, 13], "900 K": [0.02, 0.12, 1.2, 13]}}, "undoped_seebeck_coefficient_microvolt_per_K": {"600 K": -474, "900 K": -317}, "undoped_seebeck_coefficient_with_scattering_by_density_of_states_microvolt_per_K": {"600 K": -680, "900 K": -442}, "undoped_seebeck_coefficient_by_axis_microvolt_per_K": {"best conducting": {"600 K": -285, "900 K": -199}, "second": {"600 K": -575, "900 K": -399}, "third": {"600 K": -606, "900 K": -373}}, "undoped_conductivity_over_relaxation_time_1e18_per_ohm_m_s": {"600 K": 0.0014, "900 K": 0.041}, "undoped_conductivity_over_relaxation_time_by_axis_1e18_per_ohm_m_s": {"best conducting": {"600 K": 0.0016, "900 K": 0.045}, "second": {"600 K": 0.0014, "900 K": 0.039}, "third": {"600 K": 0.0013, "900 K": 0.038}}, "undoped_carriers_of_each_sign_per_cm3": {"600 K": 6500000000000000.0, "900 K": 2.1e+17}, "fermi_level_below_the_valence_band_top_eV": {"300 K": [-0.08, -0.02, 0.06, 0.21], "600 K": [-0.24, -0.12, 0.01, 0.19], "900 K": [-0.43, -0.25, -0.07, 0.16]}, "conductivity_mass_in_electron_masses": {"300 K": [0.6, 0.62, 0.74, 1.0], "600 K": [0.82, 0.83, 0.89, 1.1], "900 K": [0.99, 0.99, 1.0, 1.2]}, "seebeck_mass_in_electron_masses": {"300 K": [0.97, 0.98, 1.2, 2.6], "600 K": [1.5, 1.5, 1.7, 2.4], "900 K": [1.9, 1.9, 2.0, 2.3]}, "highest_power_factor_over_relaxation_time_1e10_W_per_m_K2_s": {"300 K": 15, "600 K": 42, "900 K": 65}, "doping_at_that_power_factor_per_cm3": {"300 K": 1e+21, "600 K": 1e+21, "900 K": 1e+21}, "seebeck_coefficient_at_that_power_factor_microvolt_per_K": {"300 K": 75, "600 K": 128, "900 K": 163}, "with_a_coefficient_of_at_least_100_microvolt_per_K": {"highest_power_factor_over_relaxation_time_1e10_W_per_m_K2_s": {"300 K": 9.6}, "doping_at_that_power_factor_per_cm3": {"300 K": 3e+20}, "seebeck_coefficient_at_that_power_factor_microvolt_per_K": {"300 K": 101}}, "gap_of_these_bands_eV": 0.83}, "ground_state": {"method": "r²SCAN+rVV10", "program": "dft", "energy_above_hull_meV_per_atom": 31, "magnetic_order": "none"}, "notes_on_the_results": {"notes": ["The bands are r²SCAN's, corrected by a fit to HSE06's own levels at 49 k-points. Near the edges the fit misses a point that is left out of it by about 7 meV, on average.", "The bands have a gap of 0.83 eV, against a gap of 0.22 eV in r²SCAN with spin–orbit coupling. HSE06 was made self-consistent on a thin k-mesh, which can widen a narrow gap by about 0.05 eV.", "Within 0.3 eV of their top, the valence bands have maxima at Γ (one valley), at Γ (one valley, 0.09 eV lower) and at Γ (one valley, 0.27 eV lower).", "The undoped crystal's own electrons and holes change the coefficient by 10 μV/K or more up to 10¹⁸ per cm³ at 900 K, and the second set's often at heavier doping and lower temperature too. Those values hang on the gap, and on giving electrons and holes the same relaxation time.", "The undoped values hang on the gap, and the coefficient above all on the assumption that electrons and holes have the same relaxation time. At 600 K they hold only for a perfect crystal, since a real one's defects can outnumber so few carriers. At 300 K the gap is too wide for the sums to give them.", "The highest power factor is sought among the dopings of 10¹⁷ to 10²¹ per cm³ that give the coefficient the carriers' own sign, and leave the Fermi level within 0.5 eV of the gap. At 300, 600 and 900 K it is still rising at one of those limits. At 300 K its coefficient is under 100 μV/K in size, so the carriers' own conduction of heat would leave a poor thermoelectric."]}, "run_times": {"this_property": ["r²SCAN single point, 2 runs (8 atoms): 11 s (60 k-points) and 26 s (200 k-points) on 4 vCPUs (AMD EPYC).", "r²SCAN single point with band energies (8 atoms, 128 k-points, bands at 172 k-points): 17 s on 16 vCPUs (AMD EPYC).", "r²SCAN single point with band energies (8 atoms, 128 k-points, bands at 5 k-points): 18 s on 4 vCPUs (AMD EPYC).", "r²SCAN+SOC single point with band energies, 9 runs (8 atoms, 100 k-points): from 16 s (bands at 8 k-points) to 53 s (bands at 131 k-points) on 16 vCPUs, summing to 4.3 min.", "Gaussian-process model of a hybrid's correction to the bands, 3 runs: 1 to 3 s each on 4 vCPUs (AMD EPYC), summing to 6 s.", "HSE06+SOC single point with band energies, 2 runs (8 atoms, 16 k-points, light settings): 3.1 min (bands at 18 k-points) and 3.4 min (bands at 23 k-points) on 16 vCPUs (AMD EPYC).", "BoltzTraP2, band interpolation and Boltzmann transport (8 atoms, 10 bands, 381 irreducible k-points): 23 s on 4 vCPUs (AMD EPYC).", "BoltzTraP2, band interpolation and search for valleys (8 atoms, 10 bands, 381 irreducible k-points): 21 s on 4 vCPUs (AMD EPYC).", "Together these used 3.1 vCPU-hours."]}}